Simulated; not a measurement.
{"formula": "KZnGaF6", "space_group": "Imma", "property": "relaxed structure and formation energy", "method": {"name": "r²SCAN", "program": "dft", "known_error": "On oxides and halides in our tests, it missed measured formation enthalpies by 0.07 eV per atom and volumes by 1% on average. Its competing phases and elements may have used any of our builds. Put on one zero, their energies agreed within 0.13 meV per atom in nine of ten, but about one magnetic run in fifty ended in another state."}, "notes": ["A learned potential took the relaxation's first steps, and DFT finished it. No distortion of lower symmetry was looked for, except any that an order of spins or orbitals brings, so the crystal may be unstable against one.", "The hull is built from a list of measured and predicted phases of these elements, in the same method. Most of those were relaxed by a learned potential and then loosely by DFT, which in a few left the potential's cell as it was.", "A label such as F1 counts that element's sites, in the structure's order.", "The formation energy is relative to bcc K, hcp Zn, α-Ga and F₂ molecules.", "Our list of phases has no other structure of this formula, so none was compared.", "The gap of a halide in r²SCAN is typically 25 to 35% too narrow, by our tests."], "values": {"formation_energy_eV_per_atom": -2.859, "energy_above_hull_meV_per_atom": 22, "cohesive_energy_eV_per_atom": 4.02, "band_gap_eV": 4.66, "gap_is_direct": true, "least_direct_gap_eV": 4.66, "density_g_per_cm3": 3.6, "volume_Å3_per_atom": 14.76, "magnetic_order": "none", "dimensions_of_bonding": 3, "is_polar": false, "nearest_neighbours_Å": {"Ga–F": 1.87, "Zn–F": 1.96, "K–F": 2.73}, "neighbours": {"K": "5 F (1 at 2.73 and 4 at 3.07 Å) [KF₅ square pyramid; 7 more F at 3.49 to 3.57 Å]", "Zn": "6 F (2 at 1.96 and 4 at 2.05 Å) [ZnF₆ octahedron, angles 85 to 95°]", "Ga": "6 F (4 at 1.87 and 2 at 1.91 Å) [GaF₆ octahedron]", "F1": "2 Zn at 1.96 Å (129° apart) and 1 K at 2.73 Å", "F2": "2 Ga at 1.91 Å (145° apart)", "F3": "1 Ga at 1.87 Å, 1 Zn at 2.05 Å (Ga–F–Zn 134°) and 1 K at 3.07 Å"}, "shortest_distances_of_other_pairs_Å": {"Zn–Zn": 3.54, "Zn–Ga": 3.61, "Ga–Ga": 3.65, "K–Zn": 3.99}, "lowest_mixture_of_other_formulas": [{"formula": "KGaF4", "space_group": "Pnma", "share_of_atoms": 0.667, "formation_energy_eV_per_atom": -3.027, "structure_is_from": "the Materials Project"}, {"formula": "ZnF2", "space_group": "P4_2/mnm", "share_of_atoms": 0.333, "formation_energy_eV_per_atom": -2.591, "structure_is_from": "the Materials Project"}], "energy_above_that_mixture_meV_per_atom": 22}, "structure": {"cell": {"a": 7.083, "b": 7.294, "c": 10.282}, "sites": [["K", "4e", 0, 0.25, 0.5972], ["Zn", "4c", 0.25, 0.25, 0.25], ["Ga", "4a", 0, 0, 0], ["F", "4e", 0, 0.25, 0.332], ["F", "4e", 0, 0.25, 0.9442], ["F", "16j", 0.1908, 0.0424, 0.1222]], "relaxed_in": "r²SCAN", "before_relaxation": {"source": "a calculated one from the Alexandria database", "space_group": "Imma", "cell": {"a": 7.195, "b": 7.427, "c": 10.435}, "sites": [["K", "4e", 0, 0.25, 0.6015], ["Zn", "4c", 0.25, 0.25, 0.25], ["Ga", "4a", 0, 0, 0], ["F", "4e", 0, 0.25, 0.3334], ["F", "4e", 0, 0.25, 0.9436], ["F", "16j", 0.1909, 0.041, 0.1225]]}}, "notes_on_the_results": {"notes": ["Through its 6 F, Zn shares corners with 2 Zn (Zn–F–Zn 129°) and 4 Ga. Through its 6 F, Ga shares corners with 4 Zn and 2 Ga (Ga–F–Ga 145°). That count leaves out K.", "No moments survive from a start with parallel spins.", "The band gap is direct, at Γ."]}, "run_times": {"relaxation_and_ground_state": ["The learned potential PET-MAD, first guess at the structure, which DFT may not use (18 atoms): 16 s on 4 vCPUs (AMD EPYC).", "r²SCAN single point, 2 runs (18 atoms): 14 s (144 k-points) and 16 s (48 k-points, spin-polarised) on 4 vCPUs (Intel Xeon).", "r²SCAN relaxation (18 atoms, 48 k-points, 5 steps): 15 s on 16 vCPUs (Intel Xeon).", "r²SCAN single point with band energies (18 atoms, 48 k-points, bands at 54 k-points): 24 s on 16 vCPUs (Intel Xeon).", "r²SCAN single point with band energies (18 atoms, 48 k-points, bands at 4 k-points): 8 s on 4 vCPUs (Intel Xeon).", "Together these used 14 vCPU-minutes."]}}